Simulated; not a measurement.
{"formula": "Ru4PdAl5", "space_group": "P4/mmm", "property": "Bader charges", "method": {"name": "r²SCAN, with Bader's analysis of the density", "program": "our DFT code", "known_error": "In our tests on over 100 crystals, our DFT code's and VASP's mean charges of an element differed by 0.01 e in the median, and by about 0.3 e at most, in perchlorates, where our DFT code's match a calculation with all the electrons."}, "notes": ["Sites are numbered by element in the order of the structure's list, and are given only where an element's atoms differ by 0.05 e or more.", "A Bader charge is not an oxidation state: in a salt it's usually smaller, and in an alloy it also counts how the atoms share the space.", "Our own script averages the atoms' charges, and gives any maximum of the density on a bond between two like atoms of a non-metal or metalloid to those atoms.", "Electrons between the atoms, as in an electride, count as an atom's unless the density has a maximum there."], "values": {"mean_charges_e": {"Ru": -2.18, "Pd": -1.46, "Al": 2.04}, "charges_of_unlike_sites_e": {"Ru1": -2.3, "Ru2": -2.06, "Al1": 2.06, "Al2": 2.01, "Al3": 2.06}, "mean_basin_volumes_Å3": {"Ru": 22.0, "Pd": 20.6, "Al": 5.2}}, "structure": {"cell": {"a": 3.003, "c": 14.886}, "sites": [["Ru", "2g", 0, 0, 0.2002], ["Ru", "2g", 0, 0, 0.4006], ["Pd", "1a", 0, 0, 0], ["Al", "1d", 0.5, 0.5, 0.5], ["Al", "2h", 0.5, 0.5, 0.109], ["Al", "2h", 0.5, 0.5, 0.3013]], "relaxed_in": "r²SCAN", "starting_structure": "a calculated one from the Alexandria database"}, "ground_state": {"method": "r²SCAN", "program": "our DFT code", "energy_above_hull_meV_per_atom": 24, "magnetic_order": "none"}, "run_times": {"this_property": ["Our DFT code, r²SCAN single point with Bader charges (10 atoms, 676 k-points): 25 s on 4 vCPUs (AMD EPYC)."]}}